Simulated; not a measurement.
{"formula": "Zn3Sb2", "space_group": "C2/m", "property": "relaxed structure and formation energy", "method": {"name": "r²SCAN+rVV10", "program": "our DFT code", "known_error": "On compounds with a large volume per atom in our tests, it missed measured formation enthalpies by 0.06 eV per atom and volumes by 1.7% on average. Its competing phases and elements may have used one too. Put on one zero, their energies agreed within 0.13 meV per atom in nine of ten, but about one magnetic run in fifty ended in another state."}, "notes": ["A learned potential took the relaxation's first steps, and DFT finished it. No distortion of lower symmetry was looked for, except any that an order of spins or orbitals brings, so the crystal may be unstable against one.", "The values with spin–orbit coupling rest on a further run, with no atom moved. All the others leave it out.", "The hull is built from a list of measured and predicted phases of these elements, in the same method. Most of those were relaxed by a learned potential and then loosely by DFT, which in a few left the potential's cell as it was.", "A label such as Zn1 counts that element's sites, in the structure's order.", "The formation energy is relative to hcp Zn and rhombohedral Sb."], "caution": "Some of these results are doubtful; see the notes after them.", "structure": {"cell": {"a": 16.453, "b": 4.404, "c": 7.574, "beta": 115.76}, "sites": [["Zn", "4i", 0.0398, 0, 0.3827], ["Zn", "4i", 0.2109, 0, 0.547], ["Zn", "4i", 0.3622, 0, 0.0239], ["Sb", "4i", 0.1382, 0, 0.8018], ["Sb", "4i", 0.3894, 0, 0.7106]], "relaxed_in": "r²SCAN+rVV10", "before_relaxation": {"source": "a calculated one from the Open Quantum Materials Database", "space_group": "C2/m", "cell": {"a": 16.675, "b": 4.483, "c": 7.7, "beta": 115.43}, "sites": [["Zn", "4i", 0.0398, 0, 0.3818], ["Zn", "4i", 0.2112, 0, 0.5517], ["Zn", "4i", 0.3634, 0, 0.0236], ["Sb", "4i", 0.1379, 0, 0.8041], ["Sb", "4i", 0.3888, 0, 0.708]]}}, "values": {"formation_energy_eV_per_atom": -0.021, "energy_above_hull_meV_per_atom": 23, "cohesive_energy_eV_per_atom": 2.15, "band_gap_eV": 0.0, "states_at_fermi_level_per_eV_per_atom": 0.011, "unenhanced_sommerfeld_coefficient_mJ_per_K2_per_mol_of_atoms": 0.03, "density_g_per_cm3": 5.91, "volume_Å3_per_atom": 24.71, "magnetic_order": "none", "formation_energy_with_spin_orbit_eV_per_atom": -0.02, "band_gap_with_spin_orbit_eV": 0.0, "states_at_fermi_level_with_spin_orbit_per_eV_per_atom": 0.014, "dimensions_of_bonding": 3, "is_polar": false, "nearest_neighbours_Å": {"Zn–Zn": 2.54, "Zn–Sb": 2.57}, "neighbours": {"Zn1": "2 Zn at 2.54 and 2.63 Å and 4 Sb (1 at 2.64, 2 at 2.72 and 1 at 2.87 Å)", "Zn2": "3 Zn (1 at 2.54 and 2 at 2.79 Å) and 4 Sb (1 at 2.64, 1 at 2.68 and 2 at 2.93 Å)", "Zn3": "4 Sb (2 at 2.57, 1 at 2.60 and 1 at 3.32 Å)", "Sb1": "6 Zn (5 at 2.57 to 2.87 and 1 at 3.32 Å)", "Sb2": "6 Zn at 2.60 to 2.93 Å"}, "lowest_mixture_of_other_formulas": [{"formula": "ZnSb", "space_group": "Pbca", "share_of_atoms": 0.8, "formation_energy_eV_per_atom": -0.055, "structure_is_from": "the Materials Project"}, {"formula": "Zn", "share_of_atoms": 0.2}], "energy_above_that_mixture_meV_per_atom": 23}, "measured": ["Measured on Zn3Sb2 (phase not stated): density 6.3 g/cm³.", "Measured on Zn3Sb2 (orthorhombic): density 6.33 g/cm³.", "Measured on Zn3Sb2 (phase not stated): formation enthalpy -30.5 kJ/mol (298 K).", "Measured on Zn3Sb2 (phase not stated): formation enthalpy -30.5 kJ/mol, or -0.0632 eV/atom (298 K)."], "notes_on_the_results": {"notes": ["The states at the Fermi level are averaged over about 0.1 eV. The mesh of k-points doesn't resolve so few, so they and the Sommerfeld coefficient are only rough.", "Only estimates put some other structures of this formula higher, so one may still be lower. They rest partly on stored DFT results in ABINIT's r²SCAN and our DFT code's r²SCAN, shifted by a fit to the scale of our DFT code's r²SCAN+rVV10, and partly on a structure that a learned potential relaxed, and DFT didn't. The nearest are in space groups P4_2/nmc, Ia-3 and P-3m1, and are estimated to lie about 25, 45 and 70 meV per atom higher.", "The relaxed crystal is itself among the listed phases, one from OQMD.", "No lower state came from starting with parallel spins.", "It has no gap, as the valence and conduction bands overlap, by at least 0.14 eV.", "With spin–orbit coupling it has no gap, as the valence and conduction bands overlap by at least 0.12 eV. Without it there is none, as they overlap by at least 0.14 eV. The two overlaps come from different k-points, so a change in them needn't all be the coupling's.", "Its bands, in r²SCAN+rVV10, touch or overlap only slightly, and that functional can close a real gap."]}, "run_times": {"relaxation_and_ground_state": ["The learned potential PET-MAD, first guess at the structure, which DFT may not use (10 atoms): 15 s on 4 vCPUs (AMD EPYC).", "Our DFT code, r²SCAN+rVV10 single point, 2 runs (10 atoms): 14 s (135 k-points, light settings) and 23 s (45 k-points, spin-polarised) on 4 vCPUs (AMD EPYC).", "Our DFT code, r²SCAN+rVV10 single point, 4 runs (10 atoms): from 8 s (135 k-points, spin-polarised, light settings) to 18 s (384 k-points) on 16 vCPUs (AMD EPYC), summing to 48 s.", "Our DFT code, r²SCAN+rVV10 relaxation (10 atoms, 80 k-points, 6 steps): 9 s on 16 vCPUs (AMD EPYC).", "Our DFT code, r²SCAN+rVV10 single point with band energies, 3 runs (10 atoms, 192 k-points): from 12 s (bands at 26 k-points) to 20 s (bands at 282 k-points) on 16 vCPUs (AMD EPYC), summing to 45 s.", "Our DFT code, r²SCAN+rVV10 single point with density of states (10 atoms, 80 k-points, 640-point k-mesh for the density of states): 19 s on 16 vCPUs (AMD EPYC).", "Our DFT code, r²SCAN+rVV10+SOC single point with density of states (10 atoms, 80 k-points, 640-point k-mesh for the density of states): 2.8 min on 16 vCPUs (AMD EPYC).", "Our DFT code, r²SCAN+rVV10+SOC single point with band energies (10 atoms, 80 k-points, bands at 12 k-points): 17 s on 16 vCPUs (AMD EPYC).", "Together these used 84 vCPU-minutes."]}}